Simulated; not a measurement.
{"formula": "C17H13ClN4O", "space_group": "P-1", "property": "electric field gradients and quadrupole couplings", "method": {"name": "r²SCAN+rVV10", "program": "dft", "known_error": "In our tests on 74 crystals, 83 quadrupole couplings of various elements lay typically 10% from the measured ones, and within 25% four times in five, though small ones can be far off."}, "notes": ["The gradients are for atoms at rest. Vzz is the tensor's principal value of largest size. A coupling is the size of eQVzz/h, for the isotope's tabulated quadrupole moment Q (Stone, IAEA, INDC(NDS)-0833, 2021). A site's number counts its element's sites in the structure's order.", "Our tests had no ²H, and no ¹⁴N in a molecule. Where water or a CH₃, NH₃ or NH₄ group turns, a measured coupling is an average, and can be far smaller.", "The remaining notes are on the crystal's structure and ground state.", "In a crystal of molecules, the gap in r²SCAN+rVV10 was typically 35 to 45% narrower than by G₀W₀ in our tests."], "caution": "Some of these results are doubtful; see the notes after them.", "values": {"sites": {"C1": {"Vzz_1e21_V_per_m2": -3.87, "asymmetry": 0.09}, "C2": {"Vzz_1e21_V_per_m2": -2.07, "asymmetry": 0.07}, "C3": {"Vzz_1e21_V_per_m2": 3.27, "asymmetry": 0.45}, "C4": {"Vzz_1e21_V_per_m2": 2.27, "asymmetry": 0.06}, "C5": {"Vzz_1e21_V_per_m2": 2.67, "asymmetry": 0.2}, "C6": {"Vzz_1e21_V_per_m2": 2.46, "asymmetry": 0.65}, "C7": {"Vzz_1e21_V_per_m2": 3.02, "asymmetry": 0.27}, "C8": {"Vzz_1e21_V_per_m2": -3.71, "asymmetry": 0.63}, "C9": {"Vzz_1e21_V_per_m2": 1.7, "asymmetry": 0.39}, "C10": {"Vzz_1e21_V_per_m2": 2.79, "asymmetry": 0.23}, "C11": {"Vzz_1e21_V_per_m2": 1.77, "asymmetry": 0.38}, "C12": {"Vzz_1e21_V_per_m2": 1.96, "asymmetry": 0.45}, "C13": {"Vzz_1e21_V_per_m2": 3.13, "asymmetry": 0.1}, "C14": {"Vzz_1e21_V_per_m2": -3.02, "asymmetry": 0.71}, "C15": {"Vzz_1e21_V_per_m2": 2.41, "asymmetry": 0.39}, "C16": {"Vzz_1e21_V_per_m2": 3.31, "asymmetry": 0.12}, "C17": {"Vzz_1e21_V_per_m2": 3.04, "asymmetry": 0.2}, "H1": {"Vzz_1e21_V_per_m2": 2.89, "asymmetry": 0.07, "isotope": "2H", "quadrupole_coupling_size_MHz": 0.2, "highest_NQR_line_MHz": 0.153}, "H2": {"Vzz_1e21_V_per_m2": 2.78, "asymmetry": 0.05, "isotope": "2H", "quadrupole_coupling_size_MHz": 0.192, "highest_NQR_line_MHz": 0.147}, "H3": {"Vzz_1e21_V_per_m2": 2.84, "asymmetry": 0.08, "isotope": "2H", "quadrupole_coupling_size_MHz": 0.196, "highest_NQR_line_MHz": 0.151}, "H4": {"Vzz_1e21_V_per_m2": 2.94, "asymmetry": 0.13, "isotope": "2H", "quadrupole_coupling_size_MHz": 0.203, "highest_NQR_line_MHz": 0.159}, "H5": {"Vzz_1e21_V_per_m2": 2.83, "asymmetry": 0.08, "isotope": "2H", "quadrupole_coupling_size_MHz": 0.196, "highest_NQR_line_MHz": 0.15}, "H6": {"Vzz_1e21_V_per_m2": 3.94, "asymmetry": 0.1, "isotope": "2H", "quadrupole_coupling_size_MHz": 0.272, "highest_NQR_line_MHz": 0.211}, "H7": {"Vzz_1e21_V_per_m2": 2.91, "asymmetry": 0.07, "isotope": "2H", "quadrupole_coupling_size_MHz": 0.201, "highest_NQR_line_MHz": 0.154}, "H8": {"Vzz_1e21_V_per_m2": 2.66, "asymmetry": 0.1, "isotope": "2H", "quadrupole_coupling_size_MHz": 0.184, "highest_NQR_line_MHz": 0.142}, "H9": {"Vzz_1e21_V_per_m2": 2.88, "asymmetry": 0.06, "isotope": "2H", "quadrupole_coupling_size_MHz": 0.199, "highest_NQR_line_MHz": 0.152}, "H10": {"Vzz_1e21_V_per_m2": 2.92, "asymmetry": 0.07, "isotope": "2H", "quadrupole_coupling_size_MHz": 0.202, "highest_NQR_line_MHz": 0.155}, "H11": {"Vzz_1e21_V_per_m2": 2.65, "asymmetry": 0.25, "isotope": "2H", "quadrupole_coupling_size_MHz": 0.183, "highest_NQR_line_MHz": 0.149}, "H12": {"Vzz_1e21_V_per_m2": 2.71, "asymmetry": 0.09, "isotope": "2H", "quadrupole_coupling_size_MHz": 0.187, "highest_NQR_line_MHz": 0.145}, "H13": {"Vzz_1e21_V_per_m2": 2.84, "asymmetry": 0.04, "isotope": "2H", "quadrupole_coupling_size_MHz": 0.196, "highest_NQR_line_MHz": 0.149}, "O": {"Vzz_1e21_V_per_m2": -13.5, "asymmetry": 0.81, "isotope": "17O", "quadrupole_coupling_size_MHz": 8.33, "highest_NQR_line_MHz": 2.27}, "N1": {"Vzz_1e21_V_per_m2": -7.38, "asymmetry": 0.12, "isotope": "14N", "quadrupole_coupling_size_MHz": 3.65, "highest_NQR_line_MHz": 2.84}, "N2": {"Vzz_1e21_V_per_m2": -7.36, "asymmetry": 0.19, "isotope": "14N", "quadrupole_coupling_size_MHz": 3.64, "highest_NQR_line_MHz": 2.9}, "N3": {"Vzz_1e21_V_per_m2": -11.2, "asymmetry": 0.22, "isotope": "14N", "quadrupole_coupling_size_MHz": 5.53, "highest_NQR_line_MHz": 4.45}, "N4": {"Vzz_1e21_V_per_m2": -8.26, "asymmetry": 0.69, "isotope": "14N", "quadrupole_coupling_size_MHz": 4.08, "highest_NQR_line_MHz": 3.77}, "Cl": {"Vzz_1e21_V_per_m2": 34.9, "asymmetry": 0.13, "Vzz_axis": "towards a neighbouring C", "isotope": "35Cl", "quadrupole_coupling_size_MHz": 69.0, "highest_NQR_line_MHz": 34.6}}}, "structure": {"cell": {"a": 8.594, "b": 9.775, "c": 10.09, "alpha": 112.06, "beta": 92.5, "gamma": 111.13}, "sites": [["C", "2i", 0.0209, 0.0344, 0.2889], ["C", "2i", 0.1246, 0.929, 0.7149], ["C", "2i", 0.1273, 0.3689, 1.0042], ["C", "2i", 0.1417, 0.4126, 0.6688], ["C", "2i", 0.1691, 0.8912, 0.8275], ["C", "2i", 0.1849, 0.3835, 0.7893], ["C", "2i", 0.2185, 0.9272, 0.605], ["C", "2i", 0.2391, 0.4046, 0.5646], ["C", "2i", 0.2618, 0.3269, 0.0254], ["C", "2i", 0.3076, 0.8493, 0.8303], ["C", "2i", 0.3284, 0.3448, 0.8], ["C", "2i", 0.3482, 0.807, 0.9465], ["C", "2i", 0.3588, 0.8885, 0.6104], ["C", "2i", 0.3653, 0.3136, 0.9229], ["C", "2i", 0.3807, 0.3665, 0.573], ["C", "2i", 0.4034, 0.8504, 0.7212], ["C", "2i", 0.4245, 0.338, 0.6896], ["H", "2i", 0.0325, 0.4418, 0.6612], ["H", "2i", 0.0472, 0.3815, 0.0847], ["H", "2i", 0.095, 0.8935, 0.912], ["H", "2i", 0.1347, 0.6749, 0.1843], ["H", "2i", 0.1819, 0.9556, 0.5178], ["H", "2i", 0.2496, 0.8525, 0.274], ["H", "2i", 0.287, 0.3063, 0.1206], ["H", "2i", 0.2695, 0.8125, 0.0288], ["H", "2i", 0.4315, 0.8854, 0.525], ["H", "2i", 0.4543, 0.3603, 0.4885], ["H", "2i", 0.4214, 0.7332, 0.1362], ["H", "2i", 0.464, 0.6886, 0.3046], ["H", "2i", 0.5131, 0.8211, 0.7256], ["O", "2i", 0.2533, 0.7469, 0.2404], ["N", "2i", 0.086, 0.396, 0.8912], ["N", "2i", 0.1415, 0.0081, 0.2929], ["N", "2i", 0.4732, 0.7648, 0.9514], ["N", "2i", 0.4977, 0.2714, 0.9364], ["Cl", "2i", 0.1897, 0.4453, 0.4183]], "relaxed_in": "r²SCAN+rVV10", "starting_structure": "a measured one from the Crystallography Open Database"}, "ground_state": {"method": "r²SCAN+rVV10", "program": "dft", "energy_above_hull_meV_per_atom": 275, "magnetic_order": "none"}, "notes_on_the_results": {"notes": ["By Löwdin's projections, Cl's p orbital along the axis of Vzz holds 1.28 electrons, and the two across it 1.94 each on average. These counts move charge from anions to cations, so they compare only between sites with like neighbours, and to about 0.03 electron. In our tests such counts followed large changes of a gradient, but not always those of about 10%.", "Where the asymmetry is near 1, Vzz's sign and axis say little."]}, "run_times": {"this_property": ["r²SCAN+rVV10 single point with electric field gradients (72 atoms, 64 k-points): 38 s on 16 vCPUs (Intel Xeon).", "r²SCAN+rVV10 single point (72 atoms, 64 k-points): 80 s on 16 vCPUs (Intel Xeon).", "Together these used 31 vCPU-minutes."]}}